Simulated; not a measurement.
{"formula": "Cu2ZnGeSe4", "space_group": "I-42m", "property": "infrared spectrum", "method": {"name": "r²SCAN, from the harmonic vibrations at Γ and the Born charges", "program": "dft", "known_error": "In our tests of r²SCAN on 200 measured infrared and Raman lines of 41 crystals, half of the frequencies were within 1.6% and nine in ten within 7%, soft ones worst, but no intensity was compared with a measurement."}, "notes": ["By symmetry, the optical modes are 2A1 + 2B1, seen in Raman spectra alone; 4B2 + 6E, seen in both Raman and infrared spectra; and A2, seen in neither.", "The lines are at their harmonic, transverse frequencies. Stability away from Γ wasn't calculated. Only some are described one by one, mostly the strongest. Intensities are areas, averaged over directions and for a mole of the formula as it's written. A relative one has the largest as 100. Brackets give the direction of the field that is absorbed. Only the main shares of the kinetic energy are given. A line with no motion named may still stretch bonds.", "The remaining notes are on the crystal's structure and ground state.", "r²SCAN puts Cu's and Ag's filled d levels too high, so such a compound's gap is typically 0.6 to 1.1 eV too narrow, and can close."], "caution": "Some of these results are doubtful; see the notes after them.", "values": {"infrared_active_lines": 10, "strongest_line_cm-1": null}, "structure": {"cell": {"a": 5.578, "c": 11.192}, "sites": [["Cu", "4d", 0, 0.5, 0.25], ["Zn", "2a", 0, 0, 0], ["Ge", "2b", 0, 0, 0.5], ["Se", "8i", 0.245, 0.245, 0.3709]], "relaxed_in": "r²SCAN", "starting_structure": "a calculated one from the Materials Project"}, "ground_state": {"method": "r²SCAN", "program": "dft", "energy_above_hull_meV_per_atom": 8, "magnetic_order": "none"}, "notes_on_the_results": {"notes": ["In r²SCAN the gap is only 0.09 eV, which is too small for us to rely on the response to a field. The response to a field didn't converge with the k-points. The DFT code puts the error of ε∞ at 18. So the spectrum's numbers are only as calculated, and none but the number of lines counts as a value.", "Of the other modes, the infrared spectrum allows the one at 92 cm⁻¹, and forbids those at 72, 180, 181, 193 and 218 cm⁻¹.", "The second strongest line, at 245 cm⁻¹, is 98% as strong as the strongest, so a small error could make them change places.", "The Born charges, as means over directions and each element's atoms, are 0.95 for Cu, 2.22 for Zn, 2.62 for Ge and −1.69 for Se.", "The highest longitudinal wave lies at 273 cm⁻¹."]}, "run_times": {"this_property": ["r²SCAN DFPT Γ-point phonons, permittivity and Born charges with their ground state (8 atoms, 245 k-points, 672-point k-mesh for the field's response in a reduced basis): 8.9 min on 16 vCPUs (AMD EPYC).", "r²SCAN DFPT permittivity and Born charges with their ground state (8 atoms, 864 k-points, 1,728-point k-mesh for the field's response in a reduced basis): 6.5 min on 16 vCPUs (AMD EPYC).", "Together these used 4.1 vCPU-hours."]}}